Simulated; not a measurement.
{"formula": "Na8SnP4", "space_group": "Fd-3m", "property": "Mössbauer parameters", "of": {"nucleus": "119Sn"}, "method": {"name": "r²SCAN", "program": "dft", "known_error": "In our tests its isomer shifts missed 27 measured ones by 0.12 mm/s on average, and its splittings were typically a quarter off, and too large for tin(II)."}, "notes": ["The parameters are for atoms at rest. Velocities are for the γ ray of 23.87 keV.", "The isomer shift is against CaSnO₃ or SnO₂, from the density at the nucleus by a straight line that is fitted to the measured shifts of 27 sites. How well it ranks similar crystals hasn't been tested.", "The values leave out spin–orbit coupling."], "values": {"sites": {"Sn": {"isomer_shift_mm_per_s": 1.54, "quadrupole_splitting_mm_per_s": 0}}}, "structure": {"origin_choice": 2, "cell": {"a": 13.6}, "sites": [["Na", "16c", 0, 0, 0], ["Na", "48f", 0.4005, 0.125, 0.125], ["Sn", "8a", 0.125, 0.125, 0.125], ["P", "32e", 0.2334, 0.2334, 0.2334]], "relaxed_in": "r²SCAN", "starting_structure": "a guess, made by putting other elements into another crystal's structure, and relaxing or resizing it with learned potentials"}, "ground_state": {"method": "r²SCAN", "program": "dft", "energy_above_hull_meV_per_atom": 0, "magnetic_order": "none"}, "notes_on_the_results": {"notes": ["By Löwdin's projections, Sn's valence shell holds 1.24 s and 2.50 p electrons. These counts move charge from anions to cations, so they compare only between sites with like neighbours, and to about 0.03 electron. In a few test crystals an s electron was worth about +3.6 mm/s of shift, and a p electron −0.4.", "The remaining notes are on the crystal's structure and ground state.", "At its size, the gap in r²SCAN is typically 20 to 40% too narrow, by our tests, and can be under half the real one."]}, "run_times": {"this_property": ["r²SCAN single point with electric field gradients (26 atoms, 4×4×4 k-mesh): 15 s on 4 vCPUs (Intel Xeon).", "r²SCAN single point (26 atoms, 4×4×4 k-mesh): 31 s on 4 vCPUs (Intel Xeon).", "Together these used 3.1 vCPU-minutes."]}}